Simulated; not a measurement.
{"title": "HF breaking the last Ge–Si back bond of (*Si)GeH₂F, on Si(111), with one H on each top Si atom", "sort": "cleavage of the last back bond", "process": "chemical etching, by neutral molecules or atoms in a vacuum, with no ions, light or solvent", "equation": "(*Si)GeH₂F + HF(g) → *SiH + GeH₂F₂(g)", "notation": "A star marks an atom that is bound to the rest of the solid, a dot a dangling bond, and (g) one molecule or atom in the gas.", "surface": "Si(111), with one H on each top Si atom. In place of one H, a further Ge atom with H, H and F was bound to the surface.", "molecules": ["HF, hydrogen fluoride"], "series": [{"series": "A molecule breaks one of a surface atom's bonds (the proton's relay: none; the surface: Si(111), with one H on each top Si atom; the site: 1; the bond: to *Si (a back bond); the atom's end groups: H₂F; the atom's bonds to the solid: 1; the added atom: Ge)", "what_changes": "the etchant", "here": "HF"}, {"series": "A molecule breaks one of a surface atom's bonds (the etchant: HF; the surface: Si(111), with one H on each top Si atom; the site: 1; the bond: to *Si (a back bond); the atom's end groups: H₂F; the atom's bonds to the solid: 1; the added atom: Ge)", "what_changes": "the proton's relay", "here": "none"}, {"series": "A molecule breaks one of a surface atom's bonds (the etchant: HF; the proton's relay: none; the surface: Si(111), with one H on each top Si atom; the site: 1; the bond: to *Si (a back bond); the atom's bonds to the solid: 1; the added atom: Ge)", "what_changes": "the atom's end groups", "here": "H₂F"}, {"series": "A molecule breaks one of a surface atom's bonds (the etchant: HX; the proton's relay: none; the surface: Si(111), with one H on each top Si atom; the site: 1; the bond: to *Si (a back bond); the atom's end groups: H₂X; the atom's bonds to the solid: 1; the added atom: Ge)", "what_changes": "the halogen X", "here": "F"}], "method": {"slab": "The slab was cut from the bulk crystal, with 3 bilayers and an H-capped back. The lowest bilayer and its H are held. For this record DFT relaxed all but the 27 held atoms of the slab's 75 (GeSi₅₄H₁₉F), in a periodic cell of 11.53 by 11.53 Å at 120° (1.15 nm²) that is 27.5 Å high.", "dft": "Plane-wave PAW DFT, with a cutoff of 570 eV (around which the plane waves fade out), a 2×2 mesh of k-points shifted from Γ by 0.5 and 0.5 of a step, Gaussian smearing of 0.01 eV and a dipole correction. Each gas is one molecule in a box, at the same cutoff. Structures were converged on r²SCAN+rVV10's own forces, to 0.03 eV/Å unless a doubt says otherwise, by our optimiser, in which a learned potential only chooses the next point. Each energy is then a single point with a search for lower electronic states, magnetic ones included. The values in HSE06-D3(BJ), rev-vdW-DF2, RPBE and ωB97M-V are such single points on r²SCAN+rVV10's structures, and not those methods' own minima or saddles. RPBE has no dispersion term, so can put a state that dispersion binds, as it does a large adsorbed molecule, far too high.", "search": "Paths were searched with the potential PET-MAD (PET-MAD-S 1.6, learned from r²SCAN without spin), with D3(BJ) added. From 1 choice of reacting atoms it relaxed 112 poses with the bonds half made, tried to climb from 16 of them to saddles, and drove the bonds from 10 other starts, and found 26 paths, repeats included. 4 of the lowest paths were then tried in DFT. The record gives one that runs downhill from the gas if there is one, and otherwise the lowest, preferring those without side reactions. Each saddle has a negative curvature in DFT, and was followed down on both sides. A lower path, or another reaction altogether, may exist. Any barrier between the gas and the path's start wasn't searched for in DFT. Beside those counts, a second search from 33 new starts, with another learned potential, offered DFT two further paths. The lowest product was also sought by a second search, from new starts.", "clusters": "A value “on a cluster” is the slab's in ωB97M-V, plus the named method's less ωB97M-V's on H12F2GeSi4, which is cut from each structure around the reacting atoms, with H on its 9 cut bonds. A gas is its own cluster. Those runs are the DFT code's, all-electron and scalar-relativistic, with the functionals in x2c-TZVPPall with added diffuse functions, and with no counterpoise correction. CCSD(T) is on restricted Hartree–Fock orbitals, with a frozen core and frozen natural orbitals, in x2c-TZVPPall, and MP2 adds the step to x2c-QZVPPall with diffuse functions, without extrapolating. Whatever the cluster leaves out, such as most of a molecule's binding by dispersion, stays the hybrid's. As a test of the cut, the change from r²SCAN+rVV10 to ωB97M-V in the barrier differs by 0.01 eV between cluster and slab, or 0% of that value.", "zero_point_terms": "They are harmonic, from the vibrations of 10 atoms at and around the reacting bonds, with all the others held.", "warnings": "The optimiser's points go through the program's interface for dynamics, which can warn of a trajectory's energy whenever the search jumps to an unrelated structure. A real change of electronic state at a given structure shows against its single point, and is then listed as a doubt."}, "known_errors": ["Where 17 saddles from the same search were set against experiments, mostly for small molecules on silicon and metals, r²SCAN+rVV10's energy from the gas was off by 0.38 eV on average (70% of their mean size), and too low in 16. Against seven measured activation energies of eliminations from silanes, halodisilanes and germanes in the gas, r²SCAN+rVV10 with zero-point terms was off by 0.18 eV on average (8%), and missed our mark on the changes between like reactions (0.28 eV off, or about 100% of their mean size). On those molecules ωB97M-V (7%) and CCSD(T) (5%) met our marks. The highest step of one atom's removal didn't predict the measured activation energies of eight whole etches of Si and SiO₂, and missed our mark. Three of those, all by halogens or their atoms, had a stage for which no path to a stable product was found, and the other five were off by 0.8 eV on average (about 80%).", "In a random 44 steps with a whole barrier, a harder search from another seed moved that by a mean 0.04 eV (3%), and lowered no highest saddle by over 0.05 eV, but in two it found only a barrier 0.3 or 0.5 eV (5 or 48%) higher. Of eight with a partial or stray path, it lowered one by 1.05 eV (75% of those barriers' mean). Of 11 with no barrier, it gave a saddle in one. ", "Energies are electronic ones, extrapolated to no smearing, with no zero-point, thermal or entropy terms and no spin–orbit coupling. They hold for this slab and coverage, and the slab's size wasn't varied for this case."], "reacting_bonds": {"mechanism_searched": "The reacting Ge atom gains F, and the Si atom from which it parts gains H.", "site_and_mechanism": "directly", "bonds_to_form": ["Ge72–F76", "Si46–H77"], "bonds_to_break": ["F76–H77", "Ge72–Si46"]}, "outcome": "One saddle was found on the path.", "values": [{"quantity": "barrier", "definition": "The energy of the saddle less that of the adsorbed complex. The path itself starts 0.19 eV above the latter, and no barrier between those two was calculated.", "eV": {"r²SCAN+rVV10": 1.76, "CCSD(T) on a cluster": 2.15, "HSE06-D3(BJ)": 1.99, "rev-vdW-DF2": 1.71, "RPBE": 1.89, "ωB97M-V": 2.01}, "agreement": "The slab's 4 methods with dispersion span 0.30 eV, or 17% of r²SCAN+rVV10's value.", "zero_point_term_to_add_eV": {"r²SCAN+rVV10": -0.13}}, {"quantity": "saddle's energy from the gas", "definition": "The energy of the saddle less that of the reactants apart. It's negative where the saddle lies below the gas's level.", "eV": {"r²SCAN+rVV10": 1.34, "CCSD(T) on a cluster": 1.77, "HSE06-D3(BJ)": 1.6, "rev-vdW-DF2": 1.33, "RPBE": 1.71, "ωB97M-V": 1.61}, "agreement": "The slab's 4 methods with dispersion agree on the sign, and span 0.28 eV, or 21% of r²SCAN+rVV10's value. RPBE, without dispersion, has the same sign as r²SCAN+rVV10.", "zero_point_term_to_add_eV": {"r²SCAN+rVV10": -0.06}}, {"quantity": "reverse barrier", "definition": "The energy of the saddle less that of the path's end.", "eV": {"r²SCAN+rVV10": 1.68, "CCSD(T) on a cluster": 2.05, "HSE06-D3(BJ)": 1.72, "rev-vdW-DF2": 1.58, "RPBE": 2.0, "ωB97M-V": 1.93}, "agreement": "The slab's 4 methods with dispersion span 0.35 eV, or 21% of r²SCAN+rVV10's value.", "zero_point_term_to_add_eV": {"r²SCAN+rVV10": -0.08}}, {"quantity": "adsorption energy", "definition": "The energy of the adsorbed complex less that of the reactants apart. It's negative where the gas binds, before it reacts. Only places near the reacting sites were searched.", "eV": {"r²SCAN+rVV10": -0.42, "CCSD(T) on a cluster": -0.38, "HSE06-D3(BJ)": -0.38, "rev-vdW-DF2": -0.38, "RPBE": -0.17, "ωB97M-V": -0.4}, "agreement": "The slab's 4 methods with dispersion agree on the sign, and span 0.04 eV, or 10% of r²SCAN+rVV10's value. RPBE, without dispersion, has the same sign as r²SCAN+rVV10.", "zero_point_term_to_add_eV": {"r²SCAN+rVV10": 0.07}}, {"quantity": "reaction energy", "definition": "The energy of the products apart less that of the reactants apart. It's negative where the step releases energy. The surface after was relaxed from this path's end, and may not be in its lowest form.", "eV": {"r²SCAN+rVV10": -0.21, "CCSD(T) on a cluster": -0.15, "HSE06-D3(BJ)": 0.03, "rev-vdW-DF2": -0.14, "RPBE": -0.38, "ωB97M-V": -0.19}, "agreement": "The slab's 4 methods with dispersion lie on both sides of zero, and span 0.24 eV, or 114% of r²SCAN+rVV10's value. RPBE, without dispersion, has the same sign as r²SCAN+rVV10.", "zero_point_term_to_add_eV": {"r²SCAN+rVV10": 0.01}}, {"quantity": "reaction energy before anything leaves", "definition": "The energy of the path's end less that of the reactants apart.", "eV": {"r²SCAN+rVV10": -0.33, "CCSD(T) on a cluster": -0.28, "HSE06-D3(BJ)": -0.12, "rev-vdW-DF2": -0.25, "RPBE": -0.29, "ωB97M-V": -0.32}, "agreement": "The slab's 4 methods with dispersion agree on the sign, and span 0.21 eV, or 64% of r²SCAN+rVV10's value. RPBE, without dispersion, has the same sign as r²SCAN+rVV10.", "zero_point_term_to_add_eV": {"r²SCAN+rVV10": 0.02}}, {"quantity": "desorption energy of what leaves", "definition": "The energy of the products apart less that of the path's end. It includes the surface's relaxation afterwards, and no barrier to it was searched for.", "eV": {"r²SCAN+rVV10": 0.12, "CCSD(T) on a cluster": 0.13, "HSE06-D3(BJ)": 0.15, "rev-vdW-DF2": 0.11, "RPBE": -0.09, "ωB97M-V": 0.13}, "agreement": "The slab's 4 methods with dispersion agree on the sign, and span 0.04 eV, or 33% of r²SCAN+rVV10's value. RPBE, without dispersion, has the opposite sign to r²SCAN+rVV10.", "zero_point_term_to_add_eV": {"r²SCAN+rVV10": -0.01}}], "rate_constants": {"about": "log₁₀ of rates in s⁻¹ over one saddle at one site, by harmonic transition-state theory. Each takes its method's energies, and r²SCAN+rVV10's quantum vibrations of the atoms that the zero-point terms cover, with those under 50 cm⁻¹ raised to that. The spread is that of the methods with dispersion. It isn't the whole error, since tunnelling, other paths, anharmonic motion and the other atoms' entropy are left out. None is given where a barrier is too low for the theory, or from a molecule that the method binds by under 3kT. They haven't been checked against measurements, and aren't rates of growth or etching.", "tables": [{"of": "From the gas over the saddle. It's for a free site and an ideal gas at 1 Torr, and holds while adsorbed molecules mostly desorb again. None is given where they would mostly fill the site.", "rates": [{"celsius": 25, "log10_per_second": {"r²SCAN+rVV10": -18.9, "CCSD(T) on a cluster": -26.2, "HSE06-D3(BJ)": -23.3, "rev-vdW-DF2": -18.7, "RPBE": -25.1, "ωB97M-V": -23.4}, "spread_in_decades": 7.5}, {"celsius": 250, "log10_per_second": {"r²SCAN+rVV10": -9.7, "CCSD(T) on a cluster": -13.8, "HSE06-D3(BJ)": -12.2, "rev-vdW-DF2": -9.6, "RPBE": -13.2, "ωB97M-V": -12.2}, "spread_in_decades": 4.2}, {"celsius": 600, "log10_per_second": {"r²SCAN+rVV10": -4.7, "CCSD(T) on a cluster": -7.1, "HSE06-D3(BJ)": -6.2, "rev-vdW-DF2": -4.6, "RPBE": -6.8, "ωB97M-V": -6.2}, "spread_in_decades": 2.5}]}, {"of": "From the adsorbed complex over the saddle. The molecule can desorb instead, so this doesn't rank gases by how readily they react.", "rates": [{"celsius": 25, "log10_per_second": {"r²SCAN+rVV10": -15.6, "CCSD(T) on a cluster": -22.3, "HSE06-D3(BJ)": -19.4, "rev-vdW-DF2": -14.8, "RPBE": -17.7, "ωB97M-V": -19.8}, "spread_in_decades": 7.5}, {"celsius": 250, "log10_per_second": {"r²SCAN+rVV10": -3.8, "CCSD(T) on a cluster": -7.6, "HSE06-D3(BJ)": -6.0, "rev-vdW-DF2": -3.3, "RPBE": null, "ωB97M-V": -6.1}, "spread_in_decades": 4.3}, {"celsius": 600, "log10_per_second": {"r²SCAN+rVV10": 2.5, "CCSD(T) on a cluster": 0.3, "HSE06-D3(BJ)": 1.2, "rev-vdW-DF2": 2.8, "RPBE": null, "ωB97M-V": 1.1}, "spread_in_decades": 2.5}]}, {"of": "Backwards from the path's end over the saddle. The molecule can desorb instead, so this doesn't rank gases by how readily they react.", "rates": [{"celsius": 25, "log10_per_second": {"r²SCAN+rVV10": -15.2, "CCSD(T) on a cluster": -21.6, "HSE06-D3(BJ)": -16.0, "rev-vdW-DF2": -13.6, "RPBE": null, "ωB97M-V": -19.5}, "spread_in_decades": 8.0}, {"celsius": 250, "log10_per_second": {"r²SCAN+rVV10": null, "CCSD(T) on a cluster": null, "HSE06-D3(BJ)": -4.0, "rev-vdW-DF2": null, "RPBE": null, "ωB97M-V": null}}]}]}, "notes": ["A separate search over sites and conformers found no product of this equation alone that lies more than 0.05 eV below this path's."], "states": {"about": "All of these are r²SCAN+rVV10's, unless a key names another method. An atom's number is its place in the cell, and a bonded neighbour is any atom within about 1.3 times the sum of the covalent radii, which at a saddle can be a mere contact. Energies count from the surface before the step, with any arriving gas far away. An imaginary wavenumber is from DFT's curvature along a direction that the optimiser's model gave, so its size is a lower limit. Stiff vibrations are the harmonic ones above 1300 cm⁻¹, of the atoms around the reacting bonds alone. Bader's charges are left out where their basins were doubtful, and on a slab with covalent bonds between like atoms, where their signs can mislead. Löwdin's are on another scale, and are too positive by the electrons that their orbitals miss, as their mean shows. A slab's gap and edges are those of the whole thin slab at its k-points, surface states and underside included, so they aren't the material's own. Those points omit Γ, so they can overstate even the slab's gap, and serve only to compare states. Where a molecule has no bound empty level, its LUMO is a state of its box. The dipole is the whole cell's, and is positive where its positive end is on top.", "in_order": [{"state": "the surface before the step", "is": "a minimum", "lengths_Å": {"Ge72–Si46": 2.38}, "stiff_vibrations_per_cm": [2112, 2127], "bonded_neighbours_Å": {"Si46": "Si43 2.35, Si45 2.35, Si37 2.35, Ge72 2.38", "Ge72": "H73 1.53, H74 1.53, F75 1.76, Si46 2.38"}, "loewdin_charges_e": {"Si46": 0.02, "Ge72": 0.75, "mean of all atoms": 0.04}, "gap_eV": {"r²SCAN+rVV10": 1.42, "HSE06-D3(BJ)": 1.85}, "band_edges_from_the_vacuum_eV": {"r²SCAN+rVV10": {"highest_filled": -5.23, "lowest_empty": -3.8}, "HSE06-D3(BJ)": {"highest_filled": -5.47, "lowest_empty": -3.62}}, "dipole_e_Å": -0.11}, {"state": "the arriving gas", "is": "a molecule of HF", "lengths_Å": {"F76–H77": 0.92}, "stiff_vibrations_per_cm": [4095], "bonded_neighbours_Å": {"F76": "H77 0.92", "H77": "F76 0.92"}, "loewdin_charges_e": {"F76": -0.46, "H77": 0.53, "mean of all atoms": 0.04}, "homo_lumo_gap_eV": {"r²SCAN+rVV10": 9.73, "HSE06-D3(BJ)": 10.74}}, {"state": "the adsorbed complex", "is": "a minimum off the path, the lowest that was found with the gas whole, which may lie at another site", "energy_eV": -0.42, "lengths_Å": {"F76–H77": 0.94, "H77–F75": 1.65, "F76–F75": 2.59}, "stiff_vibrations_per_cm": [2122, 2141, 3688], "bonded_neighbours_Å": {"F75": "Ge72 1.79", "F76": "H77 0.94", "H77": "F76 0.94"}, "loewdin_charges_e": {"F75": -0.49, "F76": -0.49, "H77": 0.49, "mean of all atoms": 0.04}, "gap_eV": {"r²SCAN+rVV10": 1.42, "HSE06-D3(BJ)": 1.85}, "dipole_e_Å": -0.2}, {"state": "the path's start", "is": "a minimum", "energy_eV": -0.23, "lengths_Å": {"Ge72–F76": 2.8, "Si46–H77": 3.79, "F76–H77": 0.94, "Ge72–Si46": 2.39}}, {"state": "the saddle", "is": "a saddle", "energy_eV": 1.34, "lengths_Å": {"Ge72–F76": 2.04, "Si46–H77": 1.73, "F76–H77": 1.34, "Ge72–Si46": 2.73}, "angles_deg": {"H77–F76–Ge72": 59, "Si46–Ge72–F76": 79, "F76–H77–Si46": 178, "Ge72–Si46–H77": 40}, "imaginary_wavenumber_per_cm": 944, "stiff_vibrations_per_cm": [1341, 2184, 2221], "bonded_neighbours_Å": {"Si46": "H77 1.73, Si45 2.35, Si37 2.35, Si43 2.36, Ge72 2.73", "Ge72": "H74 1.51, H73 1.51, H77 1.79, F75 1.79, F76 2.04, Si46 2.73", "F76": "Ge72 2.04", "H77": "Si46 1.73, Ge72 1.79"}, "loewdin_charges_e": {"Si46": 0.07, "Ge72": 1.01, "F76": -0.53, "H77": 0.19, "mean of all atoms": 0.04}, "gap_eV": {"r²SCAN+rVV10": 1.42, "HSE06-D3(BJ)": 1.85}, "dipole_e_Å": -0.04}, {"state": "the path's end", "is": "a minimum", "energy_eV": -0.33, "lengths_Å": {"Ge72–F76": 1.72, "Si46–H77": 1.49, "F76–H77": 2.9, "Ge72–Si46": 4.82}, "stiff_vibrations_per_cm": [2174, 2190, 2213], "bonded_neighbours_Å": {"Si46": "H77 1.49, Si43 2.35, Si37 2.35, Si45 2.35", "Ge72": "H73 1.52, H74 1.52, F76 1.72, F75 1.72", "F76": "Ge72 1.72", "H77": "Si46 1.49"}, "loewdin_charges_e": {"Si46": 0.16, "Ge72": 1.34, "F76": -0.49, "H77": -0.04, "mean of all atoms": 0.04}, "gap_eV": {"r²SCAN+rVV10": 1.42, "HSE06-D3(BJ)": 1.85}, "dipole_e_Å": 0.46}, {"state": "the surface after the step", "is": "a minimum", "lengths_Å": {"Si46–H77": 1.5}, "stiff_vibrations_per_cm": [2145], "bonded_neighbours_Å": {"Si46": "H77 1.50, Si37 2.35, Si45 2.35, Si43 2.35", "H77": "Si46 1.50"}, "loewdin_charges_e": {"Si46": 0.15, "H77": -0.05, "mean of all atoms": 0.04}, "gap_eV": {"r²SCAN+rVV10": 1.42, "HSE06-D3(BJ)": 1.85}, "band_edges_from_the_vacuum_eV": {"r²SCAN+rVV10": {"highest_filled": -5.04, "lowest_empty": -3.62}, "HSE06-D3(BJ)": {"highest_filled": -5.27, "lowest_empty": -3.43}}, "dipole_e_Å": 0.0}, {"state": "the leaving gas", "is": "a molecule of GeH₂F₂", "lengths_Å": {"Ge72–F76": 1.72}, "stiff_vibrations_per_cm": [2193, 2216], "bonded_neighbours_Å": {"Ge72": "H73 1.51, H74 1.51, F76 1.72, F75 1.72", "F76": "Ge72 1.72"}, "loewdin_charges_e": {"Ge72": 1.35, "F76": -0.49, "mean of all atoms": 0.05}, "homo_lumo_gap_eV": {"r²SCAN+rVV10": 8.19, "HSE06-D3(BJ)": 8.91}}]}, "structures": {"about": "Positions in Å of the reacting groups and the atoms that hold them, with the vacuum along +z. The minima and saddles are r²SCAN+rVV10's. The slab is periodic in its plane, so two bonded atoms may be printed a cell apart.", "the path's start": "Si37 5.77 5.55 13.78; Si43 1.92 5.56 13.79; Si45 3.85 2.22 13.77; Si46 3.84 4.44 14.55; Ge72 4.08 4.27 16.92; H73 4.31 5.55 17.70; H74 3.17 3.28 17.64; F75 5.66 3.47 16.96; F76 1.61 5.50 17.39; H77 0.93 5.12 16.88", "the saddle": "Si37 5.79 5.56 13.80; Si43 1.90 5.56 13.74; Si45 3.85 2.19 13.80; Si46 3.84 4.44 14.48; Ge72 4.23 4.22 17.17; H73 4.91 5.38 17.86; H74 3.56 3.07 17.88; F75 5.68 3.38 16.53; F76 2.46 5.25 17.10; H77 3.08 4.88 15.96", "the path's end": "Si37 5.77 5.54 13.78; Si43 1.92 5.55 13.76; Si45 3.85 2.22 13.78; Si46 3.84 4.44 14.54; Ge72 5.33 3.64 19.05; H73 6.31 4.67 19.58; H74 5.14 2.32 19.78; F75 5.78 3.28 17.43; F76 3.79 4.39 18.92; H77 3.81 4.46 16.03"}, "run_times": ["relaxations with the learned potential PET-MAD and D3(BJ) (75 atoms): 52 s on 8 vCPUs (Intel Xeon).", "r²SCAN+rVV10 relaxation, with the learned potential PET-MAD choosing the steps, 11 runs (72 to 77 atoms): 27 to 75 s each on 16 vCPUs (AMD EPYC, Intel Xeon).", "r²SCAN+rVV10 single point, with a search for lower electronic states, 14 runs (72 to 77 atoms): 50 to 341 s each on 16 vCPUs (AMD EPYC, Intel Xeon).", "search for the step's paths with the learned potential PET-MAD and D3(BJ) (77 atoms): 453 s on 16 vCPUs (AMD EPYC).", "starts for a second search with the learned potential PET-MAD and D3(BJ) (77 atoms): 148 s on 8 vCPUs (Intel Xeon).", "searches for saddles and their ends with a learned potential, and not DFT (77 atoms): 54 s on one shared H100.", "single points on a second search's paths with the learned potential PET-MAD and D3(BJ) (77 atoms): 50 s on 4 vCPUs (AMD EPYC).", "r²SCAN+rVV10 relaxation of a molecule in the DFT code, with the learned potential PET-MAD choosing the steps, 3 runs (2 to 5 atoms): 11 to 28 s each on 8 vCPUs (AMD EPYC, Intel Xeon).", "r²SCAN+rVV10 single point of a molecule in the DFT code, with a search for lower electronic states, 3 runs (2 to 5 atoms): 17 to 34 s each on 8 vCPUs (AMD EPYC, Intel Xeon).", "r²SCAN+rVV10 search for saddles and their ends in the DFT code, with the learned potential PET-MAD choosing the steps (77 atoms): 570 s on 16 vCPUs (AMD EPYC).", "search for the lowest product with the learned potential PET-MAD and D3(BJ) (77 atoms): 70 s on 16 vCPUs (AMD EPYC).", "first guesses at the step's saddles with the learned potential PET-MAD and D3(BJ) (77 atoms): 230 s on 16 vCPUs (AMD EPYC).", "relaxations with a learned potential, and not DFT (72 atoms): 13 s on one shared H100.", "checks of the proposed structures with the learned potential PET-MAD and D3(BJ) (77 atoms): 16 s on 8 vCPUs (Intel Xeon).", "rev-vdW-DF2 single point of a molecule in the DFT code, with a search for lower electronic states, 2 runs (2 to 5 atoms): 9 to 23 s each on 8 vCPUs (AMD EPYC, Intel Xeon).", "RPBE single point of a molecule in the DFT code, with a search for lower electronic states, 2 runs (2 to 5 atoms): 6 to 10 s each on 8 vCPUs (AMD EPYC, Intel Xeon).", "HSE06-D3(BJ) single point of a molecule in the DFT code, with a search for lower electronic states, 2 runs (2 to 5 atoms): 12 to 25 s each on 8 vCPUs (AMD EPYC, Intel Xeon).", "ωB97M-V single point of a molecule in the DFT code, with a search for lower electronic states, 2 runs (2 to 5 atoms): 30 to 46 s each on 8 vCPUs (AMD EPYC).", "rev-vdW-DF2 single point, with a search for lower electronic states (75 atoms): 58 s on 16 vCPUs (AMD EPYC).", "RPBE single point, with a search for lower electronic states (75 atoms): 44 s on 16 vCPUs (Intel Xeon).", "HSE06-D3(BJ) single point, with a search for lower electronic states (75 atoms): 15 s on one H200.", "ωB97M-V single point, with a search for lower electronic states (75 atoms): 39 s on one H200.", "rev-vdW-DF2 single points on 4 structures in the DFT code, with a search for lower electronic states (77 atoms): 149 s on 16 vCPUs (AMD EPYC).", "RPBE single points on 4 structures in the DFT code, with a search for lower electronic states (77 atoms): 118 s on 16 vCPUs (AMD EPYC).", "HSE06-D3(BJ) single points on 4 structures in the DFT code, with a search for lower electronic states (77 atoms): 60 s on one H200.", "ωB97M-V single points on 4 structures in the DFT code, with a search for lower electronic states (77 atoms): 152 s on one H200.", "r²SCAN+rVV10 force constants by finite differences in the DFT code, 5 runs (72 to 77 atoms): 169 to 790 s each on 16 vCPUs (AMD EPYC, Intel Xeon).", "r²SCAN+rVV10 force constants by finite differences in the DFT code, 2 runs (2 to 5 atoms): 25 to 93 s each on 8 vCPUs (AMD EPYC, Intel Xeon).", "single points of a molecule or a capped cluster in HSE06-D3(BJ), ωB97M-V, r²SCAN+rVV10, in a triple-zeta basis, in the DFT code, 7 runs (2 to 19 atoms): 3 to 13 s each on 8 vCPUs (AMD EPYC).", "CCSD(T) of a molecule or a capped cluster in a triple-zeta basis, with MP2 in a quadruple-zeta one, in the DFT code, 4 runs (17 to 19 atoms): 53 to 202 s each on 16 vCPUs (AMD EPYC, Intel Xeon).", "CCSD(T) of a molecule or a capped cluster in a triple-zeta basis, with MP2 in a quadruple-zeta one, in the DFT code, 3 runs (2 to 14 atoms): 4 to 44 s each on 8 vCPUs (AMD EPYC)."]}